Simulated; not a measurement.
{"material": "amorphous Hf₅₀La₃₉Si₁₁ oxynitride with 13% N", "nominal_atomic_percent": {"Hf": 18.55, "La": 14.47, "N": 8.18, "O": 54.72, "Si": 4.08}, "how_its_cells_were_made": "The learned potential PET-MAD-S 1.6 cooled 6 melts of about 97 atoms (starting temperature 4300 to 4500 K) at 95 to 99 K/ps, with its pressure corrected to DFT's, to 45% of their starting temperature, and then to 300 K in a few ps. VASP, in r²SCAN+rVV10 without spin, then relaxed each glass's atoms and volume at 0 K. Springs kept the hot anions from pairing. So fast a quench leaves more disorder than a real glass has, and the composition may really crystallise or unmix.", "cells": 6, "density": {"method": "The volume that VASP's r²SCAN+rVV10 gave after the learned potential's quench.", "known_error": "It was 4% from the measured density (root mean square) in 45 oxide glasses and dense films.", "g_per_cm3": 7.47}, "thermal_conductivity": {"method": "Calculated by the harmonic theory of Allen and Feldman, in r²SCAN+rVV10 without spin, by our plane-wave PAW DFT code. That relaxed each cell's atoms again at its volume, to 0.003 eV/Å, and found its force constants by perturbation theory, at 500 eV and Γ. They were interpolated to 4×4×4 wavevectors, with the long-ranged forces of the Born charges. A mode's diffusivity sums its couplings to the others by the heat flux, and we gave that sum's delta function a Gaussian's standard deviation of 1 meV, which is four spacings of the lower half of the modes. The modes have Bose–Einstein statistics, and the structure is frozen at every temperature. Anharmonicity, the long free paths of sound waves, any electrons' heat and a film's interfaces are left out.", "known_error": "It usually reads low, and it failed its check on films. For about 55 bulk oxide glasses at room temperature, it gave a median 0.8 of the measured value, and 0.65 to 1.1 for eight in ten. About a quarter of those were measured as diffusivities, which we multiplied by our own heat capacities. For 19 oxide and nitride films the median was 0.8 too, but that range was 0.5 to 1.6, and it predicted the changes between one laboratory's films no better than assuming none. In–Zn and In–Ga–Zn oxides read 0.45 to 0.75, and no oxide of Hf or Zr could be checked. Other temperatures are nearly unchecked, and the cold values can be much lower still, as Si₃N₄'s was at 100 K.", "numerical_tests": "In tests on three to fourteen oxide cells each, other k-points, a higher cutoff or HSE06 moved the value at 300 K by under 2%. Twice the atoms moved Al₂O₃'s by 2%, and SiO₂'s by −1 ± 8%. VASP's force constants, with our own sum, agreed within 3% in two cells.", "cautions": ["Some of these results are doubtful; see the notes after them."], "at_300_k_w_per_m_k": 0.706, "its_standard_error_over_the_cells": 0.01, "by_cell_at_300_k_w_per_m_k": {"1": 0.718, "2": 0.726, "3": 0.724, "4": 0.699, "5": 0.709, "6": 0.661}, "thermal_diffusivity_at_300_k_mm2_per_s": 0.315, "by_temperature_w_per_m_k": {"100 K": 0.381, "150 K": 0.506, "200 K": 0.597, "250 K": 0.661, "300 K": 0.706, "400 K": 0.761, "500 K": 0.791, "600 K": 0.809}, "notes_on_the_results": {"cautions": ["In cell 6, the Bragg reflections are near or over our limit for a glass, so there may be some crystalline order."]}}, "minimum_thermal_conductivity": {"method": "Cahill and Pohl's formula, for comparison, with the speeds of sound from Voigt's averages of VASP's r²SCAN+rVV10 elastic constants. For those a learned potential proposed how the ions follow a strain.", "known_error": "For about 75 oxides and nitrides, the value at 300 K was a median 1.0 times the measured one, and 0.7 to 1.6 for eight in ten. Such cells' Young's moduli average about a fifth under the measured ones, so the speeds are probably a tenth low.", "longitudinal_and_transverse_speeds_km_per_s": [4.59, 2.35], "at_300_k_w_per_m_k": 0.81, "at_high_temperature_w_per_m_k": 0.88}, "thermodynamics": {"method": "Our harmonic sums over the same r²SCAN+rVV10 modes of our DFT code, at constant volume.", "known_error": "They weren't checked against measurements. They leave out anharmonicity, expansion, the glass transition and the configurational entropy.", "heat_capacity_j_per_g_k": {"100 K": 0.138, "150 K": 0.197, "200 K": 0.242, "250 K": 0.275, "300 K": 0.3, "400 K": 0.331, "500 K": 0.348, "600 K": 0.359}, "vibrational_entropy_at_300_k_j_per_k_and_mole_of_atoms": 22.0, "zero_point_energy_mev_per_atom": 64.9}, "vibrations": {"method": "Our sums over the same harmonic r²SCAN+rVV10 modes and Allen–Feldman diffusivities of our DFT code, with the cells pooled. A participation ratio is 1 where all atoms share a mode's energy equally.", "known_error": "They weren't checked against measurements. In four cells of various glasses, VASP's wavenumbers agreed within about 5 cm⁻¹ (root mean square). So small a cell describes the lowest band poorly, and overstates a localised mode's participation ratio.", "columns": ["per cent of the modes", "their mean diffusivity in mm²/s", "per cent of the conductivity at 300 K", "their mean participation ratio at Γ", "per cent of the infrared intensity at Γ, by the Born charges of every cell"], "by_wavenumber_per_cm": {"0 to 100": [12.8, 0.5, 26.0, 0.24, 1.6], "100 to 200": [20.9, 0.33, 27.2, 0.3, 7.3], "200 to 300": [15.3, 0.233, 13.0, 0.34, 20.1], "300 to 400": [13.5, 0.282, 12.4, 0.3, 25.8], "400 to 500": [12.3, 0.295, 10.2, 0.29, 15.4], "500 to 600": [10.8, 0.29, 7.5, 0.28, 12.4], "600 to 700": [5.9, 0.246, 2.8, 0.2, 4.9], "700 to 800": [3.6, 0.084, 0.5, 0.11, 2.7], "800 to 900": [2.8, 0.062, 0.2, 0.06, 5.0], "900 to 1000": [2.0, 0.077, 0.1, 0.05, 4.5], "1000 to 1100": [0.3, 0.036, 0.0, 0.02, 0.4]}}, "dielectric_response": {"method": "Perturbation theory in r²SCAN+rVV10 by our DFT code, on a shifted 2×2×2 mesh, with the ions' part from the harmonic modes at Γ. One soft mode can dominate that part in a cell, so these are medians over every cell.", "known_error": "These weren't themselves checked against measurements. In 356 oxide cells both constants were a median 2% above those of a method in VASP, whose static constant erred by about 25% against measured oxides. That one was 1.6 to 1.8 times too high for five of nine films with much La or Zr, and only 0.4 to 0.6 of the four highest measured constants, those of Nb₂O₅, SrTa₂O₆, LaLuO₃ and a bismuth borate.", "electronic_dielectric_constant": 4.38, "static_dielectric_constant": 20.6, "mean_born_charges_e": {"Hf": 4.65, "La": 4.2, "N": -2.95, "O": -2.48, "Si": 3.34}}, "run_times": ["r²SCAN+rVV10 relaxation, perturbation theory with a field and Allen–Feldman sums in our DFT code, 6 runs (97 atoms): 663 to 942 s each on 16 vCPUs (AMD EPYC)."]}